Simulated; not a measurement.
{"formula": "PbMnVCl6", "space_group": "P-31c", "property": "magnetic ordering temperature, exchange couplings and magnons", "method": {"name": "r²SCAN+U+rVV10 (U = 1.7 eV on Mn and 1 eV on V) fit to collinear orders' energies, with a classical Monte Carlo", "program": "The DFT code and UppASD 6.0.2", "known_error": "On oxides and fluorides with a U it was mostly too low, and came within a quarter of the measured ordering temperature for 7 of 9 in our first test but only 1 of 11 in a second, where it gave 0.1 to 2 times the measured one, and it was far too high for a ferromagnetic iodide."}, "notes": ["The couplings are from the energies of collinear orders, with the relaxed crystal held. 12 runs were made, in cells of up to 36 atoms. The k-meshes have 12 to 32 points.", "The Curie–Weiss temperature is much rougher than an ordering temperature, and can have the wrong sign where couplings compete.", "With a U the couplings and magnons may still be too strong. Classical spins order too low, which can hide that in the temperature.", "The values leave out spin–orbit coupling.", "The remaining notes are on the crystal's structure and ground state.", "In our tests on five chlorides and bromides, the gap in r²SCAN with a U was up to 1.5 eV too narrow.", "With spin–orbit coupling a gap in r²SCAN+U+rVV10 is usually too narrow, so it needn't be nearer the real one than the gap without.", "r²SCAN+U+rVV10 can choose the wrong magnetic order, or give one to a crystal that really has none."], "caution": "Some of these results are doubtful; see the notes after them.", "values": {"neel_temperature_K": null}, "structure": {"cell": {"a": 6.498, "c": 12.306}, "sites": [["Pb", "2b", 0, 0, 0], ["Mn", "2c", "1/3", "2/3", 0.25], ["V", "2d", "2/3", "1/3", 0.25], ["Cl", "12i", 0.0047, 0.3672, 0.6345]], "relaxed_in": "r²SCAN+U+rVV10 (U = 1.7 eV on Mn and 1 eV on V)", "starting_structure": "a calculated one from the Alexandria database"}, "ground_state": {"method": "r²SCAN+U+rVV10", "program": "dft", "energy_above_hull_meV_per_atom": 26, "magnetic_order": "antiferromagnetic"}, "notes_on_the_results": {"notes": ["The fit is too poor for any of the figures below to be given as a value. Such a misfit comes from couplings of more than two spins, from orbitals that are filled differently in different orders, or from longer couplings than could be fitted.", "They are fitted to E = −Σ J e·e over pairs of unit vectors, so a positive J favours parallel spins. There are 7 couplings, out to 7.5 Å, which take in those of longer bonds. Of the couplings, 6 are too small to tell from none, and taken as none. The fit misses the energies by 0.41 meV per spin, where those energies span 2.0 meV per spin. The spins are Mn 5.0 and V 3.0 μB, by the orders' net moments.", "The chief couplings in meV, each with the first atom's number of such neighbours: Mn–V +0.36 (3 at 3.75 Å).", "All of one atom's couplings add up to: Mn +1.09, V +1.09 meV.", "In the model this order is stable against every small turn, so no spiral, canting or other order lies lower.", "In a classical Monte Carlo (UppASD) it orders at 1.6 K, against 4.2 K in mean field. In one direction its order has next to no stiffness, since its layers or chains are hardly coupled or since couplings cancel, and a lone layer or chain of such spins never quite orders. So the Monte Carlo's figure is only an estimate: the temperature at which the order spreads across the finite sample that was simulated, or across one of its layers. Whether and where the real crystal orders would depend on its anisotropy and on quantum fluctuations, which are left out. The Curie–Weiss temperature is +3.7 K for these classical spins.", "Magnons, by UppASD's linear spin-wave theory without anisotropy: their band is 1.2 meV wide, and a softer mode lies below the long waves, so no speed is given for them.", "With the same couplings, quantum spins that all had one S would have mean-field and Curie–Weiss temperatures (S + 1)/S times as large as these classical ones. But the model's moments differ in size, and if the real spins do too, no such factor holds."]}, "run_times": {"this_property": ["r²SCAN+U+rVV10 single point, 5 runs (18 atoms, 32 k-points, spin-polarised): 26 to 47 s each on 4 vCPUs (Intel Xeon), summing to 3.1 min.", "r²SCAN+U+rVV10 single point, 7 runs (36 atoms, 12 k-points, spin-polarised): 7 to 20 s each on 16 vCPUs, summing to 98 s.", "UppASD, classical Heisenberg Monte Carlo temperature scan with the model's ground state and spin waves (4 spins and 6 couplings per cell, supercells of some thousands of spins): 41 s on 16 vCPUs (AMD EPYC).", "Together these used 50 vCPU-minutes."]}}